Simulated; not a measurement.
{"material": "amorphous Sb₂₈Ge₁₃Ga₆Te₅₃", "nominal_atomic_percent": {"Ga": 6.0, "Ge": 13.0, "Sb": 28.0, "Te": 53.0}, "how_its_cells_were_made": "A learned potential (a NEP) cooled 6 melts of about 100 atoms (starting temperature 1200 K) at 0.7 to 2.1 K/ps, under 0.3 GPa, and another, PET-MAD, annealed them. VASP, in r²SCAN+rVV10 without spin, then relaxed each glass's atoms and volume at 0 K. The melts were cooled under a load, which was chosen to bring six trial glasses near their measured densities. So fast a quench leaves more disorder than a real glass has, and the composition may really crystallise or unmix.", "cells": 6, "density": {"method": "The volume that VASP's r²SCAN+rVV10 gave after the learned potential's quench.", "known_error": "It was about 4% under the measured density in 32 chalcogenide glasses and films.", "g_per_cm3": 5.76}, "thermal_conductivity": {"method": "Calculated by the harmonic theory of Allen and Feldman, in r²SCAN+rVV10 without spin, by our plane-wave PAW DFT code. That relaxed each cell's atoms again at its volume, to 0.003 eV/Å, and found its force constants by perturbation theory, at 420 eV and Γ. They were interpolated to 4×4×4 wavevectors, with the long-ranged forces of the Born charges. Those forces are left out in cells 1, 4, 5 and 6, where the filled and empty levels at that k-point, which may be a defect's, lie within 0.5 eV, and the levels there are smeared by 0.05 eV. A mode's diffusivity sums its couplings to the others by the heat flux, and we gave that sum's delta function a Gaussian's standard deviation of 0.28 to 0.3 meV, which is four spacings of the lower half of the modes. The modes have Bose–Einstein statistics, and the structure is frozen at every temperature. Anharmonicity, the long free paths of sound waves, any electrons' heat and a film's interfaces are left out.", "known_error": "It usually reads low, and it failed its check on changes. For about 35 chalcogenide glasses and films at room temperature, it gave a median of about 0.75 of the measured value, and 0.6 to 1.15 for eight in ten. Most bulk selenides read about 0.7, as did Ge₂Sb₂Te₅, the best-measured film, while one laboratory's films and two Te-rich glasses mostly read high. It followed the changes among bulk Ge–Ga–Se glasses, but among like tellurides it did worse than assuming none. Other temperatures are unchecked, and many such glasses soften or crystallise below 600 K.", "numerical_tests": "In tests on about ten chalcogenide cells, another k-point moved the value at 300 K by up to 4%, and the recommended 500 eV by about 1% at most. Leaving out the Born charges' forces lowered it by 2 to 6%. VASP's force constants, with our own sum, gave 7% more in one cell. Twice the atoms moved GeSe₂'s by −1 ± 3%.", "at_300_k_w_per_m_k": 0.162, "its_standard_error_over_the_cells": 0.005, "by_cell_at_300_k_w_per_m_k": {"1": 0.154, "2": 0.182, "3": 0.152, "4": 0.155, "5": 0.156, "6": 0.175}, "thermal_diffusivity_at_300_k_mm2_per_s": 0.134, "by_temperature_w_per_m_k": {"100 K": 0.152, "150 K": 0.158, "200 K": 0.16, "250 K": 0.162, "300 K": 0.162, "400 K": 0.163, "500 K": 0.163, "600 K": 0.163}}, "minimum_thermal_conductivity": {"method": "Cahill and Pohl's formula, for comparison, with the speeds of sound from Voigt's averages of VASP's r²SCAN+rVV10 elastic constants. For those a learned potential proposed how the ions follow a strain.", "known_error": "It reads high. For about 35 chalcogenides, the value at 300 K was a median 1.3 times the measured one, and 1.1 to 2.1 for eight in ten. Such cells' Young's moduli average about 14% under the measured ones, so the speeds are probably a little low.", "longitudinal_and_transverse_speeds_km_per_s": [2.42, 1.33], "at_300_k_w_per_m_k": 0.27, "at_high_temperature_w_per_m_k": 0.27}, "thermodynamics": {"method": "Our harmonic sums over the same r²SCAN+rVV10 modes of our DFT code, at constant volume.", "known_error": "They weren't checked against measurements. They leave out anharmonicity, expansion, the glass transition and the configurational entropy.", "heat_capacity_j_per_g_k": {"100 K": 0.178, "150 K": 0.197, "200 K": 0.205, "250 K": 0.209, "300 K": 0.211, "400 K": 0.213, "500 K": 0.214, "600 K": 0.215}, "vibrational_entropy_at_300_k_j_per_k_and_mole_of_atoms": 48.2, "zero_point_energy_mev_per_atom": 18.6}, "vibrations": {"method": "Our sums over the same harmonic r²SCAN+rVV10 modes and Allen–Feldman diffusivities of our DFT code, with the cells pooled. A participation ratio is 1 where all atoms share a mode's energy equally.", "known_error": "They weren't checked against measurements. In four cells of various glasses, VASP's wavenumbers agreed within about 5 cm⁻¹ (root mean square). So small a cell describes the lowest band poorly, and overstates a localised mode's participation ratio.", "columns": ["per cent of the modes", "their mean diffusivity in mm²/s", "per cent of the conductivity at 300 K", "their mean participation ratio at Γ", "per cent of the infrared intensity at Γ, by the Born charges of cells 2 and 3"], "by_wavenumber_per_cm": {"0 to 20": [2.7, 0.524, 10.9, 0.4, 0.4], "20 to 40": [11.6, 0.292, 25.9, 0.49, 4.1], "40 to 60": [16.2, 0.209, 25.9, 0.5, 8.7], "60 to 80": [15.0, 0.151, 17.2, 0.48, 12.3], "80 to 100": [9.7, 0.097, 7.1, 0.32, 14.2], "100 to 120": [7.0, 0.061, 3.2, 0.2, 18.9], "120 to 140": [9.4, 0.061, 4.3, 0.26, 14.6], "140 to 160": [11.0, 0.042, 3.4, 0.23, 11.7], "160 to 180": [8.7, 0.027, 1.7, 0.15, 5.7], "180 to 200": [3.8, 0.008, 0.2, 0.06, 5.2], "200 to 220": [3.4, 0.007, 0.2, 0.04, 3.1], "220 to 240": [1.2, 0.002, 0.0, 0.03, 0.7], "240 to 260": [0.3, 0.0, 0.0, 0.02, 0.5], "260 to 280": [0.1, 0.0, 0.0, 0.03, 0.0]}}, "notes_on_the_results": {"remarks": ["1 of the 6 melts showed Bragg peaks at first, and ended amorphous only when cooled again, faster."]}, "run_times": ["r²SCAN+rVV10 relaxation, perturbation theory and Allen–Feldman sums in our DFT code, 4 runs (100 atoms): 4,025 to 4,360 s each on 16 vCPUs (AMD EPYC).", "r²SCAN+rVV10 relaxation, perturbation theory with a field and Allen–Feldman sums in our DFT code, 2 runs (100 atoms): 4,184 to 4,480 s each on 16 vCPUs (AMD EPYC)."]}